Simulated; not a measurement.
{"formula": "Na2ZnMn2O6", "space_group": "C2/m", "property": "relaxed structure and formation energy", "method": {"name": "r²SCAN+U (U = 1.7 eV on Mn)", "program": "dft", "known_error": "On oxides and halides with a U in our tests, it missed measured formation enthalpies by 0.03 eV per atom and volumes by 1% on average. Its competing phases and elements may have used any of our builds. Put on one zero, their energies agreed within 0.13 meV per atom in nine of ten, but about one magnetic run in fifty ended in another state."}, "notes": ["A learned potential took the relaxation's first steps, and DFT finished it. No distortion of lower symmetry was looked for, except any that an order of spins or orbitals brings, so the crystal may be unstable against one.", "The hull is built from a list of measured and predicted phases of these elements, in the same method. Most of those were relaxed by a learned potential and then loosely by DFT, which in a few left the potential's cell as it was.", "The energies of the metals with a U, and of O₂, F₂ and Cl₂, each have a shift that is fitted to measured formation enthalpies.", "A label such as O1 counts that element's sites, in the structure's order.", "The formation energy is relative to bcc Na, hcp Zn, Mn's fitted energy and O₂'s fitted energy.", "Our list of phases has no other structure of this formula, so none was compared.", "In our tests on oxides, the gap in r²SCAN with a U missed measured ones by 0.5 eV on average, and was about as often too wide as too narrow.", "r²SCAN+U can choose the wrong magnetic order, or give one to a crystal that really has none."], "caution": "Some of these results are doubtful; see the notes after them.", "values": {"formation_energy_eV_per_atom": -1.915, "energy_above_hull_meV_per_atom": 0, "band_gap_eV": 2.07, "gap_is_direct": false, "least_direct_gap_eV": 2.16, "density_g_per_cm3": 4.39, "volume_Å3_per_atom": 10.91, "magnetic_order": "ferromagnetic", "kind_of_order_is_decided_in_this_method": false, "net_moment_μB_per_formula_unit": 6.0, "dimensions_of_bonding": 3, "is_polar": false, "nearest_neighbours_Å": {"Mn–O": 1.91, "Zn–O": 2.04, "Na–O": 2.33}, "neighbours": {"Na": "6 O (2 at 2.33, 2 at 2.38 and 2 at 2.41 Å)", "Zn": "6 O (2 at 2.04 and 4 at 2.11 Å) [ZnO₆ octahedron, angles 80 to 100°]", "Mn": "6 O (2 at 1.91 and 4 at 1.93 Å) [MnO₆ octahedron, angles 81 to 96°]", "O1": "2 Mn at 1.93 Å, 1 Zn at 2.04 Å and 2 Na at 2.41 Å", "O2": "2 Mn at 1.91 and 1.93 Å, 1 Zn at 2.11 Å and 2 Na at 2.33 and 2.38 Å"}, "shortest_distances_of_other_pairs_Å": {"Na–Na": 2.84, "Zn–Mn": 2.9, "Mn–Mn": 2.92, "Na–Zn": 3.16, "Na–Mn": 3.21}, "lowest_mixture_of_other_formulas": [{"formula": "Na2Mn3O7", "space_group": "P-1", "share_of_atoms": 0.545, "formation_energy_eV_per_atom": -1.953, "structure_is_from": "the Materials Project"}, {"formula": "Na2MnO3", "space_group": "C2/m", "share_of_atoms": 0.273, "formation_energy_eV_per_atom": -1.938, "structure_is_from": "the Materials Project"}, {"formula": "ZnO", "space_group": "P6_3mc", "share_of_atoms": 0.182, "formation_energy_eV_per_atom": -1.71, "structure_is_from": "the Materials Project"}], "energy_above_that_mixture_meV_per_atom": -10}, "structure": {"cell": {"a": 5.014, "b": 8.834, "c": 5.643, "beta": 106.19}, "sites": [["Na", "4g", 0, 0.1606, 0], ["Zn", "2c", 0, 0, 0.5], ["Mn", "4h", 0, 0.3346, 0.5], ["O", "4i", 0.2935, 0, 0.3111], ["O", "8j", 0.2368, 0.1826, 0.6902]], "relaxed_in": "r²SCAN+U (U = 1.7 eV on Mn)", "before_relaxation": {"source": "a calculated one from the Alexandria database", "space_group": "C2/m", "cell": {"a": 5.107, "b": 9.009, "c": 5.743, "beta": 106.23}, "sites": [["Na", "4g", 0, 0.1612, 0], ["Zn", "2c", 0, 0, 0.5], ["Mn", "4h", 0, 0.3346, 0.5], ["O", "4i", 0.2923, 0, 0.3117], ["O", "8j", 0.2368, 0.1829, 0.6904]]}}, "notes_on_the_results": {"notes": ["Through its 6 O, Na shares edges with 3 Na, 2 Zn and 4 Mn, and corners with 2 Zn and 4 Mn. Through its 6 O, Zn shares edges with 4 Na and 6 Mn, and corners with 4 Na. Through its 6 O, Mn shares edges with 4 Na, 3 Zn and 3 Mn, and corners with 4 Na.", "The relaxed crystal is itself among the listed phases, one from Alexandria.", "The magnetic order is undecided, since the lowest states are too close to rank with confidence.", "The gap depends on the order: in r²SCAN+U and on the same k-points, another state, with opposed spins and no net moment, has a gap that is 0.11 eV wider.", "Occupations of the d shells' natural orbitals, out of 1 for each spin, with U = 1.7 eV on Mn: Mn, majority 0.99 × 3, 0.50 × 2 and minority 0.32 × 2, 0.12 × 2, 0.11.", "The band gap is indirect, from a point near k = (0.3, 1, −0.11) to a point near k = (0.71, 0, −0.32). Both edges of the gap belong to the majority spin. The least direct gap within one spin lies at a point near k = (0.71, 0, −0.3). Here k is in the reciprocal axes of the conventional cell."]}, "run_times": {"relaxation_and_ground_state": ["The learned potential PET-OMat, first guess at the structure, which DFT may not use (11 atoms): 9 s on 4 vCPUs (AMD EPYC).", "r²SCAN+U single point, 15 runs: from 7 s (11 atoms, 96 k-points, spin-polarised, light settings) to 32 s (22 atoms, 50 k-points, spin-polarised, light settings) on 4 vCPUs (Intel Xeon), summing to 4.7 min.", "r²SCAN+U single point, 8 runs (spin-polarised): from 5 s (22 atoms, 48 k-points, light settings) to 22 s (11 atoms, 360 k-points) on 16 vCPUs, summing to 93 s.", "r²SCAN+U relaxation (11 atoms, 80 k-points, spin-polarised, 6 steps): 9 s on 16 vCPUs (AMD EPYC).", "r²SCAN+U single point with band energies, 2 runs (11 atoms, 360 k-points, spin-polarised): 8 s (bands at 21 k-points) and 12 s (bands at 152 k-points) on 16 vCPUs (AMD EPYC).", "Together these used 52 vCPU-minutes."]}}